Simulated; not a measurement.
{"formula": "Zr2CuIn", "space_group": "I4/mmm", "property": "optical response and colour of a metal", "method": {"name": "r²SCAN", "program": "dft", "known_error": "In our tests on 21 metals, its reflectance near 633 nm missed the measured one by 4 percentage points in the median, but by 19 to 28 in copper, TiN and AuAl₂, and in an earlier test by 38 in VN."}, "notes": ["The spectrum is that of independent particles, without local fields or spin–orbit coupling. The free electrons' damping isn't calculated, but taken as 0.1 eV. The transitions between bands are smeared by 0.1 eV, and their lifetimes, which would smooth peaks and dips, are left out.", "A reflectance is a flat surface's at normal incidence, and the colour is that of its mirror reflection in daylight. They and ε are means over polarisations. The film is free-standing and has that mean ε, and the sunlight is AM1.5G. The sphere is far smaller than the wavelength, and a value for a range is a mean over photon energy.", "r²SCAN puts the filled d bands of Cu too high, so any transitions from them begin too low, in a true metal by some tenths of an eV.", "The lowest plasmon is taken as the first energy at which ε₁ rises through zero with an ε₂ under 2, or under 5 if that zero is sharp. The strongest peak of energy loss can lie far higher. Over 8 eV ε₁ often grazes zero, so the plasmon can be many eV wide, and another zero could have counted. Its energy hasn't been tested against measurement."], "values": {"unscreened_plasma_energy_of_free_electrons_eV": 2.7, "least_unscreened_plasma_energy_over_polarisations_eV": 2.62, "polarisation_of_plasmon_and_onset": "none, as they are those of the mean ε", "lowest_plasmon_eV": 14.57, "interband_onset_eV": null, "reflectance_percent": {"450 nm": 46, "550 nm": 46, "633 nm": 50, "650 nm": 52}, "permittivity_at_633_nm": {"ε1": 0.34, "ε2": 16}, "interband_ε2": {"0.5 eV": 66, "0.75 eV": 49, "1 eV": 41, "1.25 eV": 27, "1.5 eV": 20, "2 eV": 16, "3 eV": 15, "5 eV": 11}, "colour_CIELAB": {"L*": 74, "a*": 3, "b*": 1, "C*": 3}, "sunlight_absorbed_by_an_opaque_piece_percent": 45, "daylight_through_a_10_nm_film_percent": 29, "width_of_hyperbolic_range_eV": 0.0, "absorption_of_a_small_sphere_in_water_um2_per_um3": {"400 to 700 nm": 15, "700 to 1350 nm": 5.7}, "mean_interband_ε2_from_800_to_2500_nm": 38}, "structure": {"cell": {"a": 4.425, "c": 15.873}, "sites": [["Zr", "4c", 0, 0.5, 0], ["Zr", "4e", 0, 0, 0.148], ["Cu", "4d", 0, 0.5, 0.25], ["In", "4e", 0, 0, 0.3573]], "relaxed_in": "r²SCAN", "starting_structure": "a calculated one from the Alexandria database"}, "ground_state": {"method": "r²SCAN", "program": "dft", "energy_above_hull_meV_per_atom": 68, "magnetic_order": "none"}, "notes_on_the_results": {"notes": ["The free electrons' plasma energy is 2.70 eV (2.6 across c and 2.8 along c). The mean ε₁ first rises through zero at 0.69 eV, but with an ε₂ of 52 that is too damped to count as a plasmon. The lowest zero that is sharp, or has little loss, is the plasmon at 14.57 eV.", "The mean ε₂ of the transitions between bands is already over 1 at 0.3 eV, the lowest energy that is looked at, so no onset is given. A clear window, in which it stays under 1 just above the plasmon, is looked for only where the plasmon lies under 5 eV.", "At 633 nm, depending on the polarisation, it reflects 51% across c and 47% along c, a contrast of 5 points by the unrounded values.", "The absorption of a small sphere of it in water has no strong, clear peak between 0.5 and 5 eV, but rises to 49 μm² per μm³ by 5 eV. The sphere's plasmon needs ε₁ near −3.5 and a small ε₂.", "From 1.46 eV to 1.83 eV, ε₁ is negative for one polarisation and positive for another, and that is the widest of several such stretches. But to count as hyperbolic it has to be larger in size than ε₂ in both, and no such range is 0.05 eV wide. Within that stretch it comes nearest at 1.57 eV, where ε is 3.3 + 20i across c and −3.2 + 19i along c."]}, "run_times": {"this_property": ["r²SCAN single point with independent-particle optics (8 atoms, 400 k-points, 200-point k-mesh for the optics, 123 bands, k·p interpolation between the k-points): 47 s on 4 vCPUs (AMD EPYC)."]}}